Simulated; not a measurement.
{"formula": "CsAuGa2", "space_group": "Cmcm", "property": "band gap", "method": {"name": "HSE06, without phonons or spin–orbit coupling", "program": "dft", "known_error": "In our tests HSE06 closed several narrow gaps, of up to 0.3 eV, and an optical one of 0.75 eV. A zero can also be false where the real crystal has a lower symmetry."}, "values": {"band_gap_eV": 0.0, "band_gap_with_spin_orbit_eV": null}, "structure": {"cell": {"a": 4.34, "b": 14.012, "c": 7.647}, "sites": [["Cs", "4c", 0, 0.0352, 0.25], ["Au", "4c", 0, 0.7701, 0.25], ["Ga", "8f", 0, 0.3057, 0.0641]], "relaxed_in": "r²SCAN", "starting_structure": "a calculated one from the Alexandria database"}, "ground_state": {"method": "r²SCAN", "program": "dft", "energy_above_hull_meV_per_atom": 35, "band_gap_eV": 0.0, "band_gap_with_spin_orbit_eV": 0.0, "magnetic_order": "none"}, "notes_on_the_results": {"notes": ["HSE06 with spin–orbit coupling wasn't run, since so plain a metal would have no gap with it either."]}, "run_times": {"this_property": ["HSE06 single point with band energies (8 atoms, 72 k-points, bands at 6 k-points): 43 s on 16 vCPUs (Intel Xeon)."]}}